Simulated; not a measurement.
{"formula": "ZrNbNi6", "space_group": "P-6m2", "property": "electric field gradients and quadrupole couplings", "method": {"name": "r²SCAN", "program": "our DFT code", "known_error": "In our tests on 74 crystals, 83 quadrupole couplings of various elements lay typically 10% from the measured ones, and within 25% four times in five, though small ones can be far off."}, "notes": ["The gradients are for atoms at rest. Vzz is the tensor's principal value of largest size. A coupling is the size of eQVzz/h, for the isotope's tabulated quadrupole moment Q (Stone, IAEA, INDC(NDS)-0833, 2021). A site's number counts its element's sites in the structure's order."], "caution": "Some of these results are doubtful; see the notes after them.", "values": {"sites": {"Zr": {"Vzz_1e21_V_per_m2": -4.95, "asymmetry": 0.0, "isotope": "91Zr", "quadrupole_coupling_size_MHz": 21.1, "highest_NQR_line_MHz": 6.32}, "Nb": {"Vzz_1e21_V_per_m2": -6.02, "asymmetry": 0.0, "Vzz_axis": "along c", "isotope": "93Nb", "quadrupole_coupling_size_MHz": 46.6, "highest_NQR_line_MHz": 7.76}, "Ni1": {"Vzz_1e21_V_per_m2": 3.48, "asymmetry": 0.74, "isotope": "61Ni", "quadrupole_coupling_size_MHz": 13.6, "highest_NQR_line_MHz": 7.4}, "Ni2": {"Vzz_1e21_V_per_m2": -4.57, "asymmetry": 0.72, "isotope": "61Ni", "quadrupole_coupling_size_MHz": 17.9, "highest_NQR_line_MHz": 9.7}}}, "structure": {"cell": {"a": 5.17, "c": 4.285}, "sites": [["Zr", "1a", 0, 0, 0], ["Nb", "1d", "1/3", "2/3", 0.5], ["Ni", "3j", 0.5048, 0.4952, 0], ["Ni", "3k", 0.8237, 0.1763, 0.5]], "relaxed_in": "r²SCAN", "starting_structure": "a calculated one from the Alexandria database"}, "ground_state": {"method": "r²SCAN", "program": "our DFT code", "energy_above_hull_meV_per_atom": 13, "magnetic_order": "none"}, "notes_on_the_results": {"notes": ["By Löwdin's projections, Nb's d orbitals hold 4.43 electrons, and dxy + dx²−y² − (dxz + dyz)/2 − dz² is −0.08, with z along the axis of Vzz. These counts move charge from anions to cations, so they compare only between sites with like neighbours, and to about 0.03 electron. A positive imbalance makes Vzz more positive, but uneven p orbitals, which aren't counted, often outweigh it.", "The gradient at Ni1 and Ni2 is less sure than the known error says. In our repeats of gradients over 0.3 × 10²¹ V/m² that passed our other checks, our DFT code's and VASP's sizes differed by over a quarter at 17 of 48 sites of Ni and 12 of 44 of Ir, against 4% of all others.", "At Zr, Ni1 and Ni2, a coarser mesh of k-points may change the gradient by up to a quarter, or by 0.04 × 10²¹ V/m² where it is small."]}, "run_times": {"this_property": ["Our DFT code, r²SCAN single point with electric field gradients (8 atoms, 4,864 k-points): 27 s on 16 vCPUs (AMD EPYC).", "Our DFT code, r²SCAN single point with electric field gradients (8 atoms, 2,160 k-points): 44 s on 4 vCPUs (AMD EPYC).", "Our DFT code, r²SCAN single point (8 atoms, 1,200 k-points): 45 s on 4 vCPUs (AMD EPYC).", "Together these used 13 vCPU-minutes."]}}